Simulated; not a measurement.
{"formula": "Mn3Cr3S8", "space_group": "R-3m", "property": "electric field gradients and quadrupole couplings", "method": {"name": "r²SCAN", "program": "dft", "known_error": "In our tests on 74 crystals, none a known magnet or with a U, 83 quadrupole couplings lay typically 10% from the measured ones, but small ones can be far off, and in four salts with nearly degenerate d orbitals Fe's Mössbauer splittings were mostly 1.6 to 3 times too large."}, "notes": ["The gradients are for atoms at rest. Vzz is the tensor's principal value of largest size. A coupling is the size of eQVzz/h, for the isotope's tabulated quadrupole moment Q (Stone, IAEA, INDC(NDS)-0833, 2021). A site's number counts its element's sites in the structure's order.", "The remaining notes are on the crystal's structure and ground state.", "Without a U, r²SCAN can turn an insulating sulfide or selenide with moments into a metal, as r²SCAN did GaV₄S₈ in our tests, though most such metals had no gap in HSE06 either.", "r²SCAN can give a metal moments that are too large, or that the real one lacks, and can choose the wrong order."], "caution": "Some of these results are doubtful; see the notes after them.", "values": {"sites": {"Mn1": {"Vzz_1e21_V_per_m2": -0.69, "asymmetry": 0.0, "Vzz_axis": "along c", "isotope": "55Mn", "quadrupole_coupling_size_MHz": 5.52, "highest_NQR_line_MHz": 1.65}, "Mn2": {"Vzz_1e21_V_per_m2": -0.43, "asymmetry": 0.0, "Vzz_axis": "along c (towards a neighbouring S)", "isotope": "55Mn", "quadrupole_coupling_size_MHz": 3.47, "highest_NQR_line_MHz": 1.04}, "Cr": {"Vzz_1e21_V_per_m2": -0.83, "asymmetry": 0.63, "isotope": "53Cr", "quadrupole_coupling_size_MHz": 3.02, "highest_NQR_line_MHz": 1.61}, "S1": {"Vzz_1e21_V_per_m2": 0.62, "asymmetry": 0.0, "isotope": "33S", "quadrupole_coupling_size_MHz": 1.04, "highest_NQR_line_MHz": 0.522}, "S2": {"Vzz_1e21_V_per_m2": 1.22, "asymmetry": 0.16, "isotope": "33S", "quadrupole_coupling_size_MHz": 2.05, "highest_NQR_line_MHz": 1.03}}}, "structure": {"cell": {"a": 7.158, "c": 17.543}, "sites": [["Mn", "3a", 0, 0, 0], ["Mn", "6c", 0, 0, 0.3757], ["Cr", "9d", 0.5, 0, 0.5], ["S", "6c", 0, 0, 0.2392], ["S", "18h", 0.1534, 0.8466, 0.0886]], "relaxed_in": "r²SCAN", "starting_structure": "a calculated one from the Alexandria database"}, "ground_state": {"method": "r²SCAN", "program": "dft", "energy_above_hull_meV_per_atom": 12, "magnetic_order": "ferrimagnetic", "kind_of_order_is_decided_in_this_method": false}, "notes_on_the_results": {"notes": ["By Löwdin's projections, Mn1's d orbitals hold 5.32 electrons, and dxy + dx²−y² − (dxz + dyz)/2 − dz² is −0.01, with z along the axis of Vzz; Mn2's d orbitals hold 5.38 electrons, and dxy + dx²−y² − (dxz + dyz)/2 − dz² is −0.02, with z along the axis of Vzz. These counts move charge from anions to cations, so they compare only between sites with like neighbours, and to about 0.03 electron. A positive imbalance makes Vzz more positive, but uneven p orbitals, which aren't counted, often outweigh it.", "At Cr, S1 and S2, a coarser mesh of k-points may change the gradient by up to a quarter, or by 0.04 × 10²¹ V/m² where it is small.", "The gradients are those of the magnetic state, whose order, uneven filling of the orbitals or slight distortion can give a site a gradient or an asymmetry that the structure's symmetry forbids. Where it makes a site's atoms differ, the largest is given. Vzz runs from −0.43 to −0.33 at Mn2, from +0.40 to +0.62 at S1 and from +0.32 to +1.22 at S2. An NQR line leaves out the hyperfine field of that order, which would split it.", "The remaining notes are on the crystal's structure and ground state.", "The magnetic order is undecided, since the lowest states are too close to rank with confidence.", "The Mn ions lie on a symmetry axis and, by a rough count from the net moment, may have their d level partly filled, and no run started from a Jahn–Teller distortion that alternates from ion to ion. So r²SCAN could have missed a gap that needs such a distortion, or an order of the orbitals or charges.", "In its magnetic order, a distortion shifts atoms by up to 0.03 Å, which is averaged out in the structure that is given."]}, "run_times": {"this_property": ["r²SCAN single point with electric field gradients, 2 runs (14 atoms, spin-polarised): 42 s (7×7×7 k-mesh) and 68 s (9×9×9 k-mesh) on 16 vCPUs (AMD EPYC).", "r²SCAN single point (14 atoms, 392 k-points, spin-polarised): 54 s on 16 vCPUs (AMD EPYC).", "Together these used 44 vCPU-minutes."]}}